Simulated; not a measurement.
{"formula": "Sr2MnSbO6", "space_group": "I4/m", "property": "infrared spectrum", "method": {"name": "r²SCAN+U (U = 1.7 eV on Mn), from the harmonic vibrations at Γ and the Born charges, with those charges from Berry phases, and with the electronic permittivity in HSE06", "program": "dft", "known_error": "In our tests of r²SCAN on 200 measured infrared and Raman lines of 41 crystals, half of the frequencies were within 1.6% and nine in ten within 7%, soft ones worst, but no intensity was compared with a measurement; none of those tests was on a magnet."}, "notes": ["In our tests HSE06's electronic permittivity was 5% below the measured one in MnO, and 7 to 25% below PBEsol+U's in four oxides.", "By symmetry, the optical modes are 3Ag + 3Bg + 3Eg, seen in Raman spectra alone; 4Au + 5Eu, seen in infrared spectra alone; and Bu, seen in neither.", "Only a few kinds of bond are examined in naming a mode's motion, so it may also stretch others.", "The lines are at their harmonic, transverse frequencies. Stability away from Γ wasn't calculated. Intensities are areas, averaged over directions and for a mole of the formula as it's written. A relative one has the largest as 100, and is null where symmetry forbids the line. Brackets give the direction of the field that is absorbed. Only the main shares of the kinetic energy are given.", "The values leave out spin–orbit coupling.", "The remaining notes are on the crystal's structure and ground state.", "In our tests on oxides, the gap in r²SCAN with a U missed measured ones by 0.5 eV on average, and was about as often too wide as too narrow.", "r²SCAN+U can choose the wrong magnetic order, or give one to a crystal that really has none."], "structure": {"cell": {"a": 5.459, "c": 8.385}, "sites": [["Sr", "4d", 0, 0.5, 0.25], ["Mn", "2a", 0, 0, 0], ["Sb", "2b", 0, 0, 0.5], ["O", "4e", 0, 0, 0.2665], ["O", "8h", 0.1999, 0.2915, 0]], "relaxed_in": "r²SCAN+U (U = 1.7 eV on Mn)", "starting_structure": "a calculated one from the Open Quantum Materials Database"}, "values": {"infrared_active_lines": 9, "strongest_line_cm-1": 633, "its_intensity_km_per_mol": 3013, "total_intensity_km_per_mol": 8667, "highest_polar_longitudinal_frequency_cm-1": 778, "lines": [{"frequency_cm-1": 88, "symmetry": "Eg", "relative_intensity": null, "raman_active": true, "kinetic_energy": "O 100%"}, {"frequency_cm-1": 140, "symmetry": "Bg", "relative_intensity": null, "raman_active": true, "kinetic_energy": "Sr 100%"}, {"frequency_cm-1": 146, "symmetry": "Eg", "relative_intensity": null, "raman_active": true, "kinetic_energy": "Sr 99%"}, {"frequency_cm-1": 148, "symmetry": "Eu (⊥ c)", "relative_intensity": 16, "raman_active": false, "kinetic_energy": "Sr 61%, Sb 18%"}, {"frequency_cm-1": 165, "symmetry": "Au (∥ c)", "relative_intensity": 13, "raman_active": false, "kinetic_energy": "Sr 60%, O 19%, Sb 17%"}, {"frequency_cm-1": 218, "symmetry": "Ag", "relative_intensity": null, "raman_active": true, "kinetic_energy": "O 100%"}, {"frequency_cm-1": 225, "symmetry": "Au (∥ c)", "relative_intensity": 15, "raman_active": false, "kinetic_energy": "Mn 83%", "motion": "stretches Mn–O"}, {"frequency_cm-1": 265, "symmetry": "Eu (⊥ c)", "relative_intensity": 14, "raman_active": false, "kinetic_energy": "O 90%"}, {"frequency_cm-1": 270, "symmetry": "Bu", "relative_intensity": null, "raman_active": false, "kinetic_energy": "O 100%"}, {"frequency_cm-1": 300, "symmetry": "Eu (⊥ c)", "relative_intensity": 79, "raman_active": false, "kinetic_energy": "O 60%, Sb 31%"}, {"frequency_cm-1": 324, "symmetry": "Au (∥ c)", "relative_intensity": 19, "raman_active": false, "kinetic_energy": "O 58%, Sb 41%"}, {"frequency_cm-1": 371, "symmetry": "Eu (⊥ c)", "relative_intensity": 12, "raman_active": false, "kinetic_energy": "Mn 58%, Sb 22%, O 21%"}, {"frequency_cm-1": 386, "symmetry": "Eg", "relative_intensity": null, "raman_active": true, "kinetic_energy": "O 100%"}, {"frequency_cm-1": 424, "symmetry": "Bg", "relative_intensity": null, "raman_active": true, "kinetic_energy": "O 100%"}, {"frequency_cm-1": 525, "symmetry": "Bg", "relative_intensity": null, "raman_active": true, "kinetic_energy": "O 100%", "motion": "stretches Sb–O and Mn–O"}, {"frequency_cm-1": 538, "symmetry": "Ag", "relative_intensity": null, "raman_active": true, "kinetic_energy": "O 100%", "motion": "stretches Sb–O and Mn–O"}, {"frequency_cm-1": 633, "symmetry": "Au (∥ c)", "relative_intensity": 20, "raman_active": false, "kinetic_energy": "O 89%", "motion": "stretches Sb–O"}, {"frequency_cm-1": 633, "symmetry": "Eu (⊥ c)", "relative_intensity": 100, "raman_active": false, "kinetic_energy": "O 93%", "motion": "stretches Mn–O and Sb–O"}, {"frequency_cm-1": 756, "symmetry": "Ag", "relative_intensity": null, "raman_active": true, "kinetic_energy": "O 100%", "motion": "stretches Sb–O and Mn–O"}]}, "ground_state": {"method": "r²SCAN+U", "program": "dft", "energy_above_hull_meV_per_atom": 0, "magnetic_order": "ferromagnetic"}, "notes_on_the_results": {"notes": ["The Born charges, as means over directions and each element's atoms, are 2.53 for Sr, 3.61 for Mn, 5.29 for Sb and −2.33 for O. A line's dipole needn't follow from the mean Born charges, since their principal values run from 2.78 to 4.03 for Mn, from 4.07 to 5.90 for Sb and from −3.89 to −1.59 for O.", "The remaining notes are on the crystal's structure and ground state.", "The crystal's relaxation began in space group P-1 with 10 atoms in the primitive cell, and ended within 0.03 Å of the higher symmetry of space group I4/m.", "The gap depends on the magnetic order: on the k-points of the final runs in r²SCAN+U, an order with opposed spins at +8.2 meV per Mn has a gap about 0.6 eV wider than the given order's."]}, "run_times": {"this_property": ["r²SCAN+U finite-difference Γ-point phonons with their ground state (10 atoms, 5×5×5 k-mesh, spin-polarised): 2.1 min on 16 vCPUs (Intel Xeon).", "r²SCAN+U single point with Berry-phase polarisation, 10 runs (10 atoms, 6×6×6 k-mesh, spin-polarised): 33 to 75 s each on 4 vCPUs (Intel Xeon), summing to 9.1 min.", "r²SCAN+U single point with Berry-phase polarisation, 4 runs (10 atoms, 6×6×6 k-mesh, spin-polarised): 18 to 30 s each on 16 vCPUs (Intel Xeon), summing to 1.7 min.", "HSE06 single point (10 atoms, 4×4×4 k-mesh, spin-polarised): 65 s on 16 vCPUs (Intel Xeon).", "HSE06 DFPT permittivity and Born charges with their ground state (10 atoms, 4×4×4 k-mesh, further k-points of its own for the field's response, spin-polarised): 3.6 min on 16 vCPUs (Intel Xeon).", "Together these used 2.9 vCPU-hours."]}}